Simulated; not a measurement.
{"formula": "KLaGeS4", "space_group": "P2_1", "property": "Seebeck coefficient against doping and temperature", "of": {"carriers": "holes"}, "method": {"name": "Boltzmann equation at a constant relaxation time, on HSE06's bands with spin–orbit coupling, as our own script fitted them to its levels and r²SCAN's", "program": "The DFT code and BoltzTraP2 26.3.1", "known_error": "In our only tests with gaps over 1 eV in r²SCAN, on three oxides and TiCoSb, whose gaps reach 2.2 eV, it fell short of all 14 measured coefficients, typically by a third."}, "notes": ["BoltzTraP2 interpolated the bands from 396 k-points that symmetry leaves distinct, and misses further points near the edges by about 1 meV.", "Each mass is that of one parabolic band with as many holes and the same conductivity or Seebeck coefficient.", "While one sign of carrier conducts, the coefficient depends on how the relaxation time changes with energy, and not on its length. The second set of values has scattering in proportion to the density of states, which in doped crystals missed measurements by more, nearly always falling short, and sometimes had the wrong sign.", "The highest power factor is sought among the dopings of 10¹⁷ to 10²¹ per cm³ that give the coefficient the carriers' own sign, and leave the Fermi level within 0.5 eV of the gap.", "Doping only moves the Fermi level in the static crystal's bands, which is crude at 10²¹ per cm³. Phonon drag and polarons are left out, and whether the crystal can be so doped or so heated isn't calculated.", "The remaining notes are on the crystal's structure and ground state.", "The gap in r²SCAN+rVV10 is typically 20 to 30% too narrow, by our tests."], "caution": "Some of these results are doubtful; see the notes after them.", "structure": {"cell": {"a": 6.664, "b": 6.704, "c": 8.609, "beta": 107.6}, "sites": [["K", "2a", 0.2311, 0, 0.4347], ["La", "2a", 0.2674, 0.0132, 0.9451], ["Ge", "2a", 0.2837, 0.4869, 0.1884], ["S", "2a", 0.0865, 0.4844, 0.3496], ["S", "2a", 0.0912, 0.4485, 0.9292], ["S", "2a", 0.481, 0.7438, 0.7661], ["S", "2a", 0.4853, 0.7549, 0.2217]], "relaxed_in": "r²SCAN+rVV10", "starting_structure": "a calculated one from the Materials Project"}, "values": {"net_doping_per_cm3": [1e+18, 1e+19, 1e+20, 1e+21], "seebeck_coefficient_microvolt_per_K": {"300 K": [567, 369, 179, 29], "600 K": [636, 438, 242, 58], "900 K": [675, 477, 279, 93]}, "seebeck_coefficient_with_scattering_by_density_of_states_microvolt_per_K": {"300 K": [522, 326, 150, 26], "600 K": [608, 410, 217, 38], "900 K": [647, 449, 252, 57]}, "seebeck_coefficient_by_axis_microvolt_per_K": {"best conducting": {"300 K": [567, 370, 179, 31], "600 K": [638, 439, 243, 58], "900 K": [674, 476, 278, 88]}, "second": {"300 K": [569, 371, 179, -8], "600 K": [627, 429, 231, 52], "900 K": [676, 478, 281, 124]}, "third": {"300 K": [507, 310, 120, 23], "600 K": [596, 399, 210, 162], "900 K": [734, 538, 354, 272]}}, "conductivity_over_relaxation_time_1e18_per_ohm_m_s": {"300 K": [0.037, 0.37, 3.5, 26], "600 K": [0.032, 0.32, 3.1, 23], "900 K": [0.026, 0.26, 2.6, 19]}, "conductivity_over_relaxation_time_by_axis_1e18_per_ohm_m_s": {"best conducting": {"300 K": [0.1, 1.0, 9.7, 73], "600 K": [0.088, 0.88, 8.5, 64], "900 K": [0.073, 0.73, 7.1, 53]}, "second": {"300 K": [0.0085, 0.085, 0.82, 4.5], "600 K": [0.0071, 0.071, 0.68, 4.1], "900 K": [0.0057, 0.057, 0.55, 3.9]}, "third": {"300 K": [0.0014, 0.014, 0.1, 0.31], "600 K": [0.00078, 0.0077, 0.067, 0.4], "900 K": [0.00065, 0.0065, 0.062, 0.61]}}, "fermi_level_below_the_valence_band_top_eV": {"300 K": [-0.11, -0.05, 0.02, 0.2], "600 K": [-0.27, -0.15, -0.02, 0.18], "900 K": [-0.45, -0.27, -0.09, 0.15]}, "conductivity_mass_in_electron_masses": {"300 K": [0.76, 0.76, 0.8, 1.1], "600 K": [0.88, 0.89, 0.91, 1.2], "900 K": [1.1, 1.1, 1.1, 1.5]}, "seebeck_mass_in_electron_masses": {"300 K": [1.8, 1.8, 1.7, 0.96], "600 K": [1.5, 1.5, 1.5, 0.98], "900 K": [1.4, 1.4, 1.3, 1.1]}, "highest_power_factor_over_relaxation_time_1e10_W_per_m_K2_s": {"300 K": 11, "600 K": 20, "900 K": 25}, "doping_at_that_power_factor_per_cm3": {"300 K": 1e+20, "600 K": 2e+20, "900 K": 3e+20}, "seebeck_coefficient_at_that_power_factor_microvolt_per_K": {"300 K": 161, "600 K": 177, "900 K": 182}, "gap_of_these_bands_eV": 3.34}, "ground_state": {"method": "r²SCAN+rVV10", "program": "dft", "energy_above_hull_meV_per_atom": 0, "magnetic_order": "none"}, "notes_on_the_results": {"notes": ["The bands are r²SCAN's, corrected by a fit to HSE06's own levels at 48 k-points. Near the edges the fit misses a point that is left out of it by about 10 meV, on average.", "The bands have a gap of 3.34 eV, against a gap of 2.75 eV in r²SCAN with spin–orbit coupling. HSE06 places f bands only roughly, so these results would be unreliable if the narrow f bands of La lay near a band edge, which this calculation doesn't tell.", "Within 0.3 eV of their top, the valence bands have maxima at Γ (one valley).", "The values without an axis are for grains of all orientations side by side. In so low a symmetry the axes are the conductivity's principal ones, which are found anew at each doping and temperature. It can conduct under 5% as well along the third as it does at best, so the coefficient there is of little use."]}, "run_times": {"this_property": ["r²SCAN single point (14 atoms, 24 k-points): 15 s on 4 vCPUs (AMD EPYC).", "r²SCAN single point (14 atoms, 120 k-points): 12 s on 16 vCPUs (AMD EPYC).", "r²SCAN single point with band energies, 2 runs (14 atoms, 24 k-points): 12 s (bands at 44 k-points) and 20 s (bands at 85 k-points) on 16 vCPUs (AMD EPYC).", "r²SCAN single point with band energies (14 atoms, 24 k-points, bands at 20 k-points): 21 s on 4 vCPUs (AMD EPYC).", "r²SCAN+SOC single point with band energies, 8 runs (14 atoms, 24 k-points): from 20 s (bands at 6 k-points) to 2.0 min (bands at 84 k-points) on 16 vCPUs (Intel Xeon), summing to 10 min.", "Gaussian-process model of a hybrid's correction to the bands, 4 runs: 2 to 3 s each on 4 vCPUs (AMD EPYC), summing to 10 s.", "HSE06+SOC single point with band energies, 3 runs (14 atoms, 12 k-points, light settings): from 4.3 min (bands at 18 k-points) to 7.0 min (bands at 12 k-points) on 16 vCPUs (Intel Xeon), summing to 16 min.", "BoltzTraP2, band interpolation and Boltzmann transport (14 atoms, 26 bands, 396 irreducible k-points): 4 s on 4 vCPUs (AMD EPYC).", "BoltzTraP2, band interpolation and search for valleys (14 atoms, 26 bands, 396 irreducible k-points): 2 s on 4 vCPUs (AMD EPYC).", "Together these used 7.3 vCPU-hours."]}}